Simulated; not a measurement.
{"formula": "CaRhIn", "space_group": "Pnma", "property": "pair of antisites", "of": {"defect": "Ca and In on each other's sites", "charge": 0}, "method": {"name": "r²SCAN supercell, relaxed in a fixed cell", "program": "dft", "known_error": "It wasn't checked against measurement; in our tests larger cells changed it by up to 0.52 eV, and may change it by more where the two atoms aren't neighbours or leave their sites."}, "notes": ["Two nearby atoms of unlike elements, from among Ca, In and Rh, were exchanged in a supercell of 48 atoms that repeats every 11.0 Å, and all atoms were relaxed in the fixed cell."], "structure": {"cell": {"a": 7.303, "b": 4.339, "c": 8.254}, "sites": [["Ca", "4c", 0.0246, 0.25, 0.1766], ["Rh", "4c", 0.2786, 0.25, 0.8772], ["In", "4c", 0.1507, 0.25, 0.5669]], "relaxed_in": "r²SCAN", "starting_structure": "a calculated one from the Materials Project"}, "values": {"energy_to_exchange_two_nearby_atoms_eV": 1.33}, "ground_state": {"method": "r²SCAN", "program": "dft", "energy_above_hull_meV_per_atom": 0, "magnetic_order": "none"}, "notes_on_the_results": {"notes": ["The cheapest pair that stays exchanged is Ca–In (3.39 Å), whose exchange takes 1.33 eV.", "The mean distance to the atoms that were nearest to each site goes from 3.23 to 3.17 Å with In on Ca's site (5 Rh, 5 In and 1 Ca, which end at 2.83 to 3.43 Å) and from 2.73 to 2.82 Å with Ca on In's site (4 Rh). Those atoms are each site's nearest before the swap, and needn't be so afterwards.", "A learned potential (PET-OMat) gave DFT its first guesses, and found no other low minimum by pushing the atoms around this pair, leaving aside any in which it goes back. Also relaxed: Ca–In (3.34 Å), 0.01 eV higher; Ca–In (3.29 Å), 0.05 eV higher; Ca–In (3.35 Å), 0.09 eV higher; In–Rh (2.73 Å), 0.31 eV higher; In–Rh (2.76 Å), 0.36 eV higher; Ca–Rh (4.10 Å), 3.25 eV higher. Part of that comparison is only on the relaxation's coarser k-points. Ca–Rh (3.13 Å) and Ca–Rh (3.08 Å) don't count, since on relaxing one of the two atoms goes back to its own site."]}, "run_times": {"this_property": ["The learned potential PET-OMat, relaxations of a supercell with an antisite pair, 2 runs (48 atoms): 26 s (8 defect positions) and 54 s (1 defect position) on 16 vCPUs (AMD EPYC).", "r²SCAN relaxation in a fixed cell, 11 runs (48 atoms, 16 k-points): from 36 s (4 steps) to 2.4 min (15 steps) on 16 vCPUs (AMD EPYC), summing to 11 min.", "r²SCAN single point, 24 runs: from 16 s (12 atoms, 512 k-points) to 4.0 min (48 atoms, 128 k-points) on 16 vCPUs (AMD EPYC), summing to 39 min.", "r²SCAN single point (12 atoms, 64 k-points): 14 s on 4 vCPUs (AMD EPYC).", "Together these used 14 vCPU-hours.", "Its runs, timed or not, include those on the perfect crystal."]}}